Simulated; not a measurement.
{"formula": "KNaPdCl6", "space_group": "P312", "property": "refractive index and optical absorption", "method": {"name": "r²SCAN+rVV10 by independent particles, moved to HSE06's gap, without excitons, local fields, phonons or spin–orbit coupling", "program": "dft", "known_error": "In our tests on 54 crystals with direct gaps over 1.2 eV, it missed the refractive index measured below the gap by 3% on average, while Abbe numbers were about a quarter too high, and absorption near the edge was often only half the measured."}, "notes": ["If this gap lies between the filled and the empty d levels of Pd, excitations within that shell can absorb light far below it.", "The onsets share the error of HSE06's gap. We have no test on such crystals, and in our tests on nine compounds of Pd, Pt or Ir without moments, none an oxide, fluoride or chloride, HSE06 missed the measured gap by 0.3 eV on average, either way.", "Coordinates of k are in the reciprocal axes of the conventional cell.", "The remaining notes are on the crystal's structure and ground state.", "In our tests on compounds of Rh, Ir, Pd, Pt or Au with oxygen or a halogen, the gap in r²SCAN+rVV10 was typically 30 to 50% narrower than HSE06's, which may itself be too wide."], "structure": {"cell": {"a": 6.687, "c": 6.433}, "sites": [["K", "1a", 0, 0, 0], ["Na", "1d", "1/3", "2/3", 0.5], ["Pd", "1f", "2/3", "1/3", 0.5], ["Cl", "6l", 0.3887, 0.0457, 0.7111]], "relaxed_in": "r²SCAN+rVV10", "starting_structure": "a calculated one from the Alexandria database"}, "values": {"refractive_index_at_long_wavelengths": 1.91, "electronic_permittivity": 3.64, "refractive_index_at_589_nm": 2.04, "refractive_index_at_589_nm_by_polarisation": {"across c": 2.05, "along c": 2.02}, "birefringence_at_long_wavelengths": 0.015, "birefringence_at_589_nm": 0.027, "abbe_number": 7.2, "onset_of_direct_absorption_at_1_per_μm_eV": 2.94, "onset_above_band_gap_eV": 0.14, "onset_of_direct_absorption_at_10_per_μm_eV": 3.13, "direct_absorption_at_589_nm_per_μm": 0, "efficiency_of_an_ideal_solar_cell_0.5_μm_thick_by_direct_absorption_percent": 5.3}, "ground_state": {"method": "r²SCAN+rVV10", "program": "dft", "energy_above_hull_meV_per_atom": 78, "magnetic_order": "none"}, "notes_on_the_results": {"notes": ["Every transition is moved up by 1.05 eV, which makes the least direct gap 2.87 eV, as in HSE06. The band gap in HSE06 is 2.79 eV, and without phonons nothing is absorbed between the two.", "The transition across r²SCAN+rVV10's least direct gap, at a point near k = (0.67, −0.33, 0.11), is forbidden or nearly so: its Kane energy 2|p|²/m is under 0.01 eV. The first transition at that point whose mean Kane energy is 1 eV or more lies 2.30 eV higher.", "The polarisations' onsets lie close together: their spread, from where one reaches 1 per μm to where all do, is 0.01 eV.", "Up to 10 eV, the mean ε₂, smoothed by 0.1 eV, has peaks of 5.6 at 3.8 eV, 16 at 5.3 eV and 0.11 at 6.6 eV.", "Sunlight (AM1.5G) offers 3.1 mA/cm² above the band gap of 2.79 eV, of which a film 500 nm thick on a mirror, with no reflection at its front, absorbs 2.3 by direct transitions. With only the radiative loss of a perfect absorber with that gap, a film's efficiency would be 5.3%."]}, "run_times": {"this_property": ["HSE06 single point with band energies (9 atoms, 4×4×4 k-mesh, bands at 5 k-points): 39 s on 16 vCPUs (Intel Xeon).", "r²SCAN+rVV10 single point with independent-particle optics (9 atoms, 81 k-points, 89 bands, k·p interpolation between the k-points): 25 s on 4 vCPUs (Intel Xeon).", "r²SCAN+rVV10 single point with independent-particle optics (9 atoms, 81 k-points, 1 k-point for the optics, 22 empty bands): 20 s on 4 vCPUs (Intel Xeon).", "Together these used 13 vCPU-minutes."]}}